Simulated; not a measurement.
{"property": "binding energies and charge levels of a defect pair", "host": "wurtzite GaN", "formula": "GaN", "space_group": "P6_3mc", "defect": "Al on a site of Ga next to F on a site of N", "symbol": "Al_Ga–F_N", "method": "The defects' values and the gaps are calculated by DFT, and not measured. The main ones are the hybrid HSE06's, with r²SCAN's beside them where those were obtained. The program is the DFT code, a plane-wave PAW code, at 420 eV, with one mean-value k-point in each supercell. In every functional the cell is held at r²SCAN's lattice, and the host's sites and the distances between them are r²SCAN's. At each charge r²SCAN relaxed many starts in the small cell (sites, bonds made or broken, spins and random moves), and the best of those in the main cell. HSE06 then relaxed the best few at the charges that might be stable, with further starts where a carrier might settle on one atom. Charged cells have Kumagai and Oba's correction (Phys. Rev. B 89, 195205), by our own code, with the static permittivity. Band edges are the perfect crystal's in the same functional, a hybrid's from a coarse mesh plus r²SCAN's change to a fine one, and they aren't shifted to the measured gap. As a check of the size, r²SCAN's lowest structures were relaxed again in the large cell. There is no spin–orbit coupling, dispersion term or vibrational energy. Each run's spin is collinear and fixed. Open shells with no net spin were tried only on dangling bonds in a covalent crystal, or where some moments had turned over by themselves. Holes on separate anions were mostly tried only with parallel spins, so their net spin is undecided.", "known_error": "Against 60 measured levels of pairs, most of them in Si and none a deep one in an oxide, this method's HSE06 missed by 0.09 eV on average and by at most 0.42, so close levels or spins may be in the wrong order, and 14 of the 60 came out metastable or at or beyond a band's edge. Against 18 measured binding energies HSE06 missed by 0.21 eV on average and by at most 0.74, nearly always binding too strongly. Other functionals' values weren't checked against measurements. Levels in wide-gap oxides and nitrides are probably less sure, since they move with the share of exact exchange. The large cell moved about 95% of r²SCAN's levels and bindings by 0.09 eV or less, though it tends to move a layered host's further. Searching 61 defects again, with three times the random moves, found a lower state in HSE06 for 5 of them, by 0.2 to 0.5 eV, and at 7 of 183 stable charges.", "definitions": "The two parts are nearest neighbours of their kinds of site, and an interstitial lies beside its partner or on an atom beside it. A binding energy is the separate parts' energy less the pair's, so it's positive where they attract. At a fixed charge the parts share it in the cheapest way that their counted states allow, which may leave a hole (h⁺) or an electron (e⁻) to the crystal. At a given Fermi level each has its own stable charge, and electrons come and go at that level. A neutral defect is the lowest of its neutral state and its charged ones with their carriers given to the crystal, at the band's edge or self-trapped. Each charge has the lowest sites, shape and spin that were found for it, so a level may join states on unlike sites. Levels are thermodynamic. Stable charges, structures and unlabelled values are HSE06's. A level at or just beyond an edge is of a localised state, and may lie inside the real gap, above all where HSE06's is too narrow. Another functional's values are for the same charges, from its own valence band, and may lie outside its own gap. They're left out where no such state was obtained in it, or its lowest isn't counted. A state isn't counted if a carrier has over 30% of its weight spread on the far half of the atoms, so shallow, hydrogen-like levels are missing, and such a donor or acceptor shows as charged across the gap. Nor is one in which the host breaks down at an extreme charge, by joining its anions with more holes than the parts bring or by further atoms leaving their sites, though most that have a milder charge's shape do count, as do most pairs with v_O at +2. Such states weren't searched in full. A state's energy is its cell's less the perfect cell's, with its electrons exchanged at the valence band's top and no reservoir for its atoms. Its nearest atoms are in Å from its middle. An atom's moment is the spin in its share of the cell, which can be a neighbour's dangling bond's. A small v is a vacancy.", "notes_with_values_in_HSE06_unless_they_name_another_method": [], "band_gap_eV": {"HSE06": 3.2, "r2SCAN": 2.35}, "binding_energies": {"at_fixed_charge": [{"reaction": "Al_Ga(0) + F_N(+2) → Al_Ga–F_N(+2)", "binding_eV": {"HSE06": 0.02, "r2SCAN": 0.01, "r2SCAN_in_the_large_cell": -0.01}}, {"reaction": "Al_Ga(0) + F_N(0) → Al_Ga–F_N(0)", "binding_eV": {"HSE06": 0.26, "r2SCAN": 0.24, "r2SCAN_in_the_large_cell": 0.24}}], "by_fermi_level_in_HSE06": [{"fermi_level": "the valence band's top", "reaction": "Al_Ga(0) + F_N(+2) → Al_Ga–F_N(+2)", "binding_eV": {"HSE06": 0.02}}, {"fermi_level": "mid-gap", "reaction": "Al_Ga(0) + F_N(+2) → Al_Ga–F_N(+2)", "binding_eV": {"HSE06": 0.02}}, {"fermi_level": "the conduction band's bottom", "reaction": "Al_Ga(0) + F_N(0) → Al_Ga–F_N(0)", "binding_eV": {"HSE06": 0.26}}], "between_neutral_defects_in_HSE06": {"binding_eV": {"HSE06": 0.26}, "with_their_carriers_in_the_crystal": []}, "further_apart_in_r2SCAN": {"charge": 2, "about": "Some pairings beyond nearest neighbours, on the nearest pair's kinds of site, each relaxed once at its spin, with no search. A negative energy means that it's bound more strongly.", "pairings": [{"sites_apart_Å": 3.23, "energy_above_the_nearest_pair_eV": {"r2SCAN": -0.05}}, {"sites_apart_Å": 3.73, "energy_above_the_nearest_pair_eV": {"r2SCAN": -0.04}}, {"sites_apart_Å": 3.74, "energy_above_the_nearest_pair_eV": {"r2SCAN": -0.04}}, {"sites_apart_Å": 4.54, "energy_above_the_nearest_pair_eV": {"r2SCAN": -0.03}}, {"sites_apart_Å": 4.54, "energy_above_the_nearest_pair_eV": {"r2SCAN": 0.02}}]}}, "stable_charges_in_HSE06": [2, 0], "charge_transition_levels": [{"transition": "(+2/0)", "above_valence_band_eV": {"HSE06": 2.56, "r2SCAN": 1.97, "r2SCAN_in_the_large_cell": 1.97}, "below_conduction_band_in_HSE06_eV": 0.64}], "levels_of_metastable_charges_between": [{"transition": "(+2/+1)", "above_valence_band_eV": {"HSE06": 2.78, "r2SCAN": 2.17}, "below_conduction_band_in_HSE06_eV": 0.42}, {"transition": "(+1/0)", "above_valence_band_eV": {"HSE06": 2.34, "r2SCAN": 1.78}, "below_conduction_band_in_HSE06_eV": 0.86}], "parts_alone": {"Al_Ga": {"stable_charges_in_HSE06": [0], "charge_transition_levels": []}, "F_N": {"stable_charges_in_HSE06": [2, 0], "charge_transition_levels": [{"transition": "(+2/0)", "above_valence_band_eV": {"HSE06": 2.68, "r2SCAN": 2.09, "r2SCAN_in_the_large_cell": 2.09}, "below_conduction_band_in_HSE06_eV": 0.51}], "levels_of_metastable_charges_between": [{"transition": "(+2/+1)", "above_valence_band_eV": {"HSE06": 2.89, "r2SCAN": 2.27, "r2SCAN_in_the_large_cell": 2.28}, "below_conduction_band_in_HSE06_eV": 0.31}, {"transition": "(+1/0)", "above_valence_band_eV": {"HSE06": 2.48, "r2SCAN": 1.91, "r2SCAN_in_the_large_cell": 1.91}, "below_conduction_band_in_HSE06_eV": 0.72}]}}, "states": [{"method": "HSE06", "charge": 2, "stable_for_fermi_levels_eV": [0.0, 2.56], "net_spin_μB": 0, "structure": "One F lies on a 4-fold site of N, with 1 Al at 1.88 Å, 3 Ga at 2.32 to 2.43 Å and 3 N at 2.94 to 2.97 Å. One Al lies on a 4-fold site of Ga, with 3 N at 1.85 to 1.86 Å and 1 F at 1.88 Å. Those two atoms are 1.88 Å apart.", "energy_eV": {"HSE06": 2817.575}, "of_which_Kumagai_Oba_correction_eV": 0.553, "nearest_atoms": ["F 0.00 0.89 -0.30", "Al 0.00 -0.89 0.30", "N 1.56 -1.63 -0.38", "N -1.56 -1.63 -0.38", "N 0.00 -0.74 2.15", "Ga 1.84 2.15 0.35", "Ga -1.85 2.15 0.35", "Ga 0.00 1.09 -2.72"], "next_state_found": {"method": "HSE06", "higher_by_eV": {"HSE06": 0.05}, "net_spin_μB": 0, "structure": "One F lies on a 4-fold site of N, with 1 Al at 1.92 Å, 3 Ga at 2.33 Å and 3 N at 2.95 to 2.96 Å. One Al lies on a 4-fold site of Ga, with 3 N at 1.85 Å and 1 F at 1.92 Å. Those two atoms are 1.92 Å apart."}}, {"method": "HSE06", "charge": 1, "stable_for_fermi_levels_eV": null, "net_spin_μB": 1, "structure": "One Al lies on a 4-fold site of Ga, with 1 F at 1.81 Å and 3 N at 1.85 to 1.86 Å. One F lies 0.65 Å from a 4-fold site of N, with 1 Al at 1.81 Å, 3 Ga at 2.17 to 2.66 Å and 2 N at 2.72 to 2.74 Å. Those two atoms are 1.81 Å apart. Its largest moments, in μB, are 0.33 on Ga and 0.14 on F.", "energy_eV": {"HSE06": 2820.356}, "of_which_Kumagai_Oba_correction_eV": 0.127}, {"method": "HSE06", "charge": 0, "stable_for_fermi_levels_eV": [2.56, 3.2], "net_spin_μB": 0, "structure": "One Al lies 0.38 Å from a 4-fold site of Ga, with 1 F at 1.75 Å and 3 N at 1.86 Å. One F lies 0.95 Å from a 4-fold site of N, with 1 Al at 1.75 Å, 2 Ga at 2.00 to 2.38 Å and 1 N at 2.47 Å. Those two atoms are 1.75 Å apart.", "energy_eV": {"HSE06": 2822.695}, "of_which_Kumagai_Oba_correction_eV": 0, "nearest_atoms": ["Al 0.16 -0.25 -0.83", "F -0.16 0.25 0.83", "N 1.78 0.59 -1.15", "N 0.22 -2.08 -1.11", "N -1.43 0.63 -1.25", "Ga -1.55 0.72 2.18", "Ga 1.77 0.39 2.22", "N -1.42 2.49 1.48", "Ga 0.38 -1.99 2.22"], "next_state_found": {"method": "HSE06", "higher_by_eV": {"HSE06": 0.05}, "net_spin_μB": 0, "structure": "One F lies 0.89 Å from a 4-fold site of N, with 1 Al at 1.75 Å, 3 Ga at 1.97 to 2.54 Å and 1 N at 2.53 Å. One Al lies on a 4-fold site of Ga, with 1 F at 1.75 Å and 3 N at 1.85 to 1.87 Å. Those two atoms are 1.75 Å apart."}}], "search": {"charges_tried": [-2, -1, 0, 1, 2, 3, 4], "r2SCAN_relaxations_in_the_small_cell": 317, "r2SCAN_relaxations_in_the_main_cell": 29, "HSE06_relaxations": 10}, "host_crystal": {"lattice": "relaxed in r²SCAN", "primitive_cell_Å": ["3.1830 0.0000 0.0000", "-1.5915 2.7566 0.0000", "0.0000 0.0000 5.1833"], "atoms_Å": ["Ga 0.0000 1.8377 0.0001", "Ga 1.5915 0.9189 2.5917", "N 0.0000 1.8377 1.9530", "N 1.5915 0.9189 4.5447"], "static_permittivity_in_r2SCAN_xx_yy_zz": [9.6, 9.6, 10.6], "supercells": {"small": {"atoms": 72, "nearest_image_Å": 9.9}, "main": {"atoms": 156, "nearest_image_Å": 12.6, "matrix": [[3, -1, 1], [-2, -3, 2], [1, -2, -2]], "k_point": [0.23, 0.27, 0.25]}, "large": {"atoms": 312, "nearest_image_Å": 16.4}}}, "run_times": ["search of many r²SCAN relaxations, four at a time, in the small cell, 10 runs (72 atoms): 509 to 1,299 s each on 16 vCPUs (AMD EPYC, Intel Xeon).", "r²SCAN relaxation, in the main cell, 35 runs: 49 to 318 s each on 8 vCPUs (AMD EPYC, Intel Xeon).", "HSE06 band edges, in the primitive cell (4 atoms): 11 s on 32 vCPUs (AMD EPYC).", "r²SCAN band edges, in the primitive cell, 2 runs (4 atoms): 6 to 9 s each on 32 vCPUs (AMD EPYC).", "HSE06 relaxation, in the main cell, 11 runs: 6 to 13 s each on one H100.", "r²SCAN relaxation, in the large cell: 58 s on 32 vCPUs (AMD EPYC).", "r²SCAN relaxation, in the large cell, 2 runs: 6 to 7 s each on one H100."]}